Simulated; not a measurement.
{"formula": "Cr5RhIr6", "space_group": "Immm", "property": "altermagnetism and spin splitting", "method": {"name": "r²SCAN", "program": "dft", "known_error": "Its classing of a given order agreed with a second analysis for all 137 antiferromagnets in our tests, so it is as sure as the calculated order and structure."}, "notes": ["The values leave out spin–orbit coupling.", "The remaining notes are on the crystal's structure and ground state.", "r²SCAN puts the magnetic metals Cr, Fe and Co too low in energy beside many of their compounds, so one that has been made can seem unstable, most of all where that element is among its competing phases.", "r²SCAN can give a metal moments that are too large, or that the real one lacks, and can choose the wrong order.", "r²SCAN's large moments on Cr made several metals' volumes over 5% too large in our tests."], "values": {"is_altermagnet": false, "largest_spin_moment_within_a_sphere_μB": 2.63}, "structure": {"cell": {"a": 3.815, "b": 7.501, "c": 11.449}, "sites": [["Cr", "2a", 0, 0, 0], ["Cr", "4i", 0, 0, 0.3354], ["Cr", "4j", 0.5, 0, 0.1642], ["Rh", "2d", 0.5, 0, 0.5], ["Ir", "4h", 0, 0.252, 0.5], ["Ir", "8l", 0, 0.2497, 0.1666]], "relaxed_in": "r²SCAN", "starting_structure": "a calculated one from the Alexandria database"}, "ground_state": {"method": "r²SCAN", "program": "dft", "energy_above_hull_meV_per_atom": 3, "magnetic_order": "antiferromagnetic"}, "notes_on_the_results": {"notes": ["In the calculated order, spins are opposed in all of the Cr1–Cr3 pairs at 2.68 Å and in all of the Cr2–Cr3 pairs at 2.74 Å. An element's sites are numbered as they come in the structure. The real crystal's pattern can be another.", "It isn't an altermagnet, since a translation takes one spin's atoms to the other's, which makes the two spins' bands the same at every k-point. None of the orders that were searched is one."]}}